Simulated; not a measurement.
{"formula": "RaGaAtO6", "space_group": "P312", "property": "refractive index and optical absorption", "method": {"name": "r²SCAN by independent particles, moved to HSE06's gap, without excitons, local fields, phonons or spin–orbit coupling", "program": "dft", "known_error": "In our tests on 54 crystals with direct gaps over 1.2 eV, it missed the refractive index measured below the gap by 3% on average, while Abbe numbers were about a quarter too high, and absorption near the edge was often only half the measured."}, "notes": ["If p, d or f levels of At form a band edge, spin–orbit coupling mixes them, which can brighten a weak or forbidden transition, though not one that parity forbids.", "The onsets share the error of HSE06's gap. In our tests on 31 oxides and halides of Zn, Cd, Ga, In, Ge, Sn or Sb, HSE06's gap was nearly always narrower than the measured one, by 0.55 eV on average.", "The remaining notes are on the crystal's structure and ground state.", "Nearly all the compounds of At and Ra from which the hull is built are copies of like elements' compounds, so a missing competing phase is likelier than usual.", "Spin–orbit coupling, left out unless a result names it, is strong in At. In our r²SCAN tests it raised four astatides' formation energies by 0.2 eV per At atom, lowered KAtF₄'s by as much, and narrowed the astatides' gaps by up to 0.9 eV.", "The gap in r²SCAN is typically 20 to 30% too narrow, by our tests."], "structure": {"cell": {"a": 5.313, "c": 6.015}, "sites": [["Ra", "1a", 0, 0, 0], ["Ga", "1d", "1/3", "2/3", 0.5], ["At", "1f", "2/3", "1/3", 0.5], ["O", "6l", 0.0007, 0.3886, 0.6891]], "relaxed_in": "r²SCAN", "starting_structure": "a guess, made by putting other elements into another crystal's structure, with its cell estimated from like compounds, by learned potentials and a fit to DFT's volumes"}, "values": {"refractive_index_at_long_wavelengths": 1.94, "electronic_permittivity": 3.75, "refractive_index_at_589_nm": 2.02, "refractive_index_at_589_nm_by_polarisation": {"across c": 2.04, "along c": 1.96}, "birefringence_at_long_wavelengths": 0.06, "birefringence_at_589_nm": 0.082, "abbe_number": null, "onset_of_direct_absorption_at_1_per_μm_eV": 3.12, "onset_above_band_gap_eV": 0.54, "onset_of_direct_absorption_at_10_per_μm_eV": 3.46, "direct_absorption_at_589_nm_per_μm": 0, "efficiency_of_an_ideal_solar_cell_0.5_μm_thick_by_direct_absorption_percent": 3.9}, "ground_state": {"method": "r²SCAN", "program": "dft", "energy_above_hull_meV_per_atom": 63, "magnetic_order": "none"}, "notes_on_the_results": {"notes": ["Every transition is moved up by 1.06 eV, which makes the least direct gap 2.69 eV, as in HSE06. The band gap in HSE06 is 2.58 eV, and without phonons nothing is absorbed between the two.", "The transition across r²SCAN's least direct gap, at Γ, is forbidden or nearly so: its Kane energy 2|p|²/m is under 0.01 eV. The first transition at that point whose mean Kane energy is 1 eV or more lies 0.70 eV higher.", "Direct absorption that is under 1 per μm, but can still matter in a thick piece, begins at the least direct gap of 2.69 eV.", "The polarisations' onsets lie close together: their spread, from where one reaches 1 per μm to where all do, is 0.05 eV.", "Up to 10 eV, the mean ε₂, smoothed by 0.1 eV, has 5 peaks, of which the lowest in energy and the most prominent are 3.6 at 4.0 eV, 0.63 at 6.0 eV, 6.3 at 8.7 eV and 4.6 at 9.7 eV.", "The mean index rises by 0.0781 from 656 to 486 nm, for an Abbe number of 13.0, which doesn't count, since the crystal absorbs at or near those wavelengths.", "Sunlight (AM1.5G) offers 5.3 mA/cm² above the band gap of 2.58 eV, of which a film 500 nm thick on a mirror, with no reflection at its front, absorbs 1.9 by direct transitions. With only the radiative loss of a perfect absorber with that gap, a film's efficiency would be 3.9%."]}, "run_times": {"this_property": ["HSE06 single point with band energies (9 atoms, 81 k-points, bands at 4 k-points): 49 s on 16 vCPUs (Intel Xeon).", "r²SCAN single point with independent-particle optics, 2 runs (9 atoms, 150 k-points): 16 s (1 k-point for the optics, 20 empty bands) and 17 min (36 empty bands, k·p interpolation between the k-points) on 4 vCPUs (Intel Xeon).", "Together these used 83 vCPU-minutes."]}}